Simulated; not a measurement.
{"material": "amorphous SiO₂/largely crystalline HfO₂ with an oxide layer of 50% Ba and 50% In", "family": "dipole layers between amorphous silica and largely crystalline hafnia", "design": {"dopant": "In", "codopant": "Ba", "share": 50}, "added_cations_1e14_per_cm2": {"Ba": 3.63, "In": 3.63}, "method": "Learned potentials made this structure. NEP89 quenched the two films, and PET-MAD relaxed them, and then, with every mass set to 25 u, melted the middle of the stack at 5000 K, held it at 3200 K for 4.5 ps, cooled it to 1400 K in 9 ps and then to 100 K, and relaxed it. r²SCAN at 500 eV (PAW, Γ point, dipole correction) then relaxed it for up to 12 steps, towards 0.12 eV/Å. Atoms tagged 0 stayed where the potentials put them, and those tagged 2 moved as one body. The undoped stacks' and crystalline oxides' values were calculated beforehand in the DFT code, with the same PAW files. A threshold shift is the vacuum step of a blank, which is the same stack with a layer of HfO₂, less this stack's.", "check_against_measurements": "This method missed its check: for six elements, differences between mean shifts were 0.32 V off, where 0.25 was allowed and predicting no change gives 0.44. That supports a large change's direction, and not its size. The other quantities are unchecked. No measured shift was compared for Ba. No measured shift was compared for In.", "limits": "There is no silicon channel, gate metal or fixed charge, and the layer was put at the interface by hand. The potentials have no explicit long-range electrostatics. PET-MAD's energies favour large dipoles more than r²SCAN's do, so it probably exaggerates differences between layers. The slab's free faces can set its gap. The melt's height is fixed by an assumed volume for each oxide, which the added thickness mostly repeats.", "note": "This is one small glass. Its step scatters from glass to glass by 0.6 to 1.2 V, depending on the layer, so only the mean of many is a prediction. A state's shares are as the DFT code divides it among the atoms, and another division would give other shares.", "zero_of_the_shifts": "The blank only adds HfO₂ to HfO₂, which should shift nothing, yet its vacuum step lies 0.26 ± 0.05 V from that of the stack with no layer, for an unknown cause. So the zero of these shifts is unsure by about that much, and those from the blank were mostly more negative than the measured ones.", "threshold_shift_of_all_cells_V": {"mean": -0.942, "standard_error": 0.076, "cells": 127, "mean_from_the_stack_with_no_layer": -0.672}, "r2SCAN": {"vacuum_step_hafnia_less_silica_eV": -2.23, "slab_gap_eV": 3.009, "highest_filled_state_shares": {"O": 0.95, "Si": 0.04, "Hf": 0.0, "In": 0.0, "Ba": 0.02}, "lowest_empty_state_shares": {"O": 0.58, "Si": 0.05, "Hf": 0.05, "In": 0.3, "Ba": 0.02}, "threshold_shift_V": 0.231, "largest_force_left_eV_per_angstrom": 0.068, "dopants": {"Ba": {"effective_coordination_number": 6.19, "oxygen_bond_angstrom": 2.734, "share_of_its_oxygens_on_Si": 0.37, "share_of_its_oxygens_on_Hf": 0.74}, "In": {"effective_coordination_number": 4.6, "oxygen_bond_angstrom": 2.097, "share_of_its_oxygens_on_Si": 0.71, "share_of_its_oxygens_on_Hf": 0.41}}, "Si_O_Si_bridges": 38, "oxygens_on_one_Si": 20, "O_O_bonds": 0}, "HSE06_on_that_structure": {"vacuum_step_hafnia_less_silica_eV": -2.367, "slab_gap_eV": 4.141}, "structure_from_the_learned_potentials": {"cell_angstrom": [10.5, 10.5, 29.0], "elements": "O O O O Si O O Si O O O Si O O Si O O Si O O O O O O O O O O Si O Si O Si O O Si O Si O O O O Si O Si O O Si O O Si Si Si O O Si O O O O O Si Si O Si Si O Si Si Si O O O O O O O O O O O Hf Hf O Hf Hf O O O O O O O O O O O O O Hf O Hf O Hf O O O Hf O O O O Hf O O O O O Hf O Hf O Hf Hf Hf Hf Hf Hf Hf Hf O O O Hf Hf O O Hf O O O Hf O Hf In O O Ba O O In O Ba Ba Ba O In O In O O O", "tags": "101111010100111100110011010010011000100010010101010101110000000101001001112111112221212111222121222222121211122211112212112111112122122222221112111111111111111111", "positions_angstrom": [[1.024, 1.817, 9.79], [8.316, 8.392, 5.256], [8.073, 2.687, 14.49], [3.294, 0.155, 14.217], [4.604, 4.218, 16.292], [8.766, 5.875, 14.387], [6.318, 6.711, 5.078], [5.7, 1.957, 11.364], [1.421, 1.264, 5.332], [7.074, 2.831, 11.513], [6.534, 1.057, 5.757], [5.37, 5.598, 5.77], [6.11, 8.551, 9.712], [4.141, 5.138, 9.488], [7.566, 7.589, 10.298], [0.104, 2.724, 12.097], [9.181, 1.003, 5.398], [1.27, 0.757, 8.629], [1.399, 9.721, 9.197], [2.084, 8.058, 11.076], [0.269, 9.429, 5.533], [5.67, 9.144, 5.565], [0.695, 6.078, 13.229], [1.964, 4.019, 10.696], [2.613, 5.385, 7.373], [1.945, 9.31, 16.222], [7.86, 4.992, 7.934], [8.038, 2.604, 7.115], [3.126, 9.309, 15.056], [3.978, 0.631, 5.533], [2.709, 4.539, 5.989], [8.61, 6.264, 9.766], [3.571, 4.356, 10.788], [3.137, 3.019, 6.286], [5.168, 0.045, 7.83], [8.206, 8.943, 8.157], [3.824, 9.744, 9.965], [0.126, 0.5, 5.915], [1.202, 4.577, 5.396], [2.591, 0.856, 7.702], [4.847, 5.072, 17.697], [9.595, 8.329, 7.578], [6.825, 8.054, 5.839], [3.074, 7.832, 14.329], [2.78, 1.459, 6.201], [5.261, 1.488, 12.867], [8.992, 4.563, 5.594], [10.046, 6.834, 14.017], [10.44, 6.802, 5.604], [5.871, 0.749, 10.293], [10.389, 5.257, 6.077], [2.594, 8.713, 9.718], [3.793, 6.082, 8.213], [7.092, 7.181, 11.731], [9.827, 3.872, 9.85], [8.772, 9.591, 13.924], [3.939, 5.173, 5.101], [8.042, 10.459, 7.591], [7.034, 8.044, 7.468], [0.086, 0.824, 7.528], [4.993, 6.322, 7.17], [9.786, 8.22, 5.963], [7.77, 4.099, 6.584], [8.485, 8.838, 9.747], [9.235, 4.966, 8.804], [5.32, 9.958, 9.408], [6.305, 4.276, 5.926], [5.329, 0.082, 6.207], [0.582, 3.145, 10.6], [7.97, 1.132, 6.48], [10.423, 5.112, 7.712], [3.162, 7.518, 8.713], [6.713, 7.029, 16.043], [9.636, 3.689, 20.106], [5.748, 7.058, 23.868], [3.064, 3.699, 16.289], [4.652, 3.579, 20.258], [0.217, 9.178, 18.142], [4.626, 10.456, 20.283], [4.731, 9.156, 15.591], [8.511, 1.806, 22.106], [1.791, 8.803, 23.494], [4.377, 0.054, 22.395], [4.748, 5.2, 15.006], [9.624, 3.556, 22.395], [3.396, 5.851, 18.916], [5.789, 5.301, 21.912], [1.99, 4.337, 19.006], [7.986, 4.401, 16.996], [7.096, 9.826, 18.758], [8.19, 7.052, 23.92], [2.938, 0.054, 23.919], [3.262, 5.305, 22.107], [3.733, 1.651, 18.422], [0.497, 7.056, 23.866], [9.067, 1.427, 17.341], [5.748, 3.554, 23.87], [0.54, 8.802, 21.909], [2.938, 3.554, 23.922], [1.79, 5.304, 23.494], [8.189, 0.053, 23.918], [7.043, 8.803, 23.496], [9.717, 10.245, 15.111], [1.791, 1.802, 23.494], [1.692, 6.954, 19.276], [0.539, 5.305, 21.908], [9.413, 0.009, 20.211], [8.794, 8.671, 19.325], [4.409, 7.021, 20.207], [3.261, 1.805, 22.106], [8.513, 8.803, 22.105], [8.51, 5.305, 22.104], [0.206, 0.278, 16.693], [10.181, 5.972, 17.844], [10.47, 7.144, 15.604], [9.706, 7.042, 20.281], [8.189, 3.556, 23.922], [5.789, 1.796, 21.912], [6.743, 9.088, 16.775], [0.538, 1.795, 21.91], [7.528, 2.484, 16.312], [7.175, 2.265, 19.101], [7.041, 1.802, 23.496], [5.655, 8.668, 19.742], [2.209, 2.629, 17.783], [0.299, 5.444, 19.693], [9.208, 1.815, 19.332], [1.044, 7.517, 17.253], [4.376, 3.555, 22.398], [5.302, 1.833, 19.695], [2.938, 7.054, 23.92], [5.789, 8.802, 21.912], [8.483, 8.126, 17.39], [9.627, 0.055, 22.393], [7.041, 5.304, 23.496], [3.261, 8.804, 22.105], [0.498, 3.556, 23.864], [4.376, 7.056, 22.395], [5.749, 0.055, 23.868], [0.497, 0.054, 23.866], [2.878, 6.706, 17.109], [8.52, 6.202, 16.377], [7.246, 7.533, 19.917], [9.627, 7.055, 22.393], [2.458, 6.851, 12.586], [7.305, 9.242, 14.592], [0.71, 1.52, 18.672], [6.975, 5.008, 19.618], [5.186, 8.25, 17.866], [6.597, 0.582, 16.218], [8.69, 2.11, 12.609], [4.453, 2.994, 10.978], [2.511, 2.537, 13.832], [6.577, 5.176, 12.971], [1.906, 10.025, 19.945], [8.521, 0.11, 12.721], [5.682, 0.186, 14.324], [3.729, 5.254, 12.138], [4.615, 7.03, 15.96], [9.556, 8.253, 13.41], [1.395, 1.711, 16.131], [5.599, 2.986, 16.193]]}, "structure_after_r2SCAN": {"cell_angstrom": [10.5, 10.5, 29.0], "elements": "O O O O Si O O Si O O O Si O O Si O O Si O O O O O O O O O O Si O Si O Si O O Si O Si O O O O Si O Si O O Si O O Si Si Si O O Si O O O O O Si Si O Si Si O Si Si Si O O O O O O O O O O O Hf Hf O Hf Hf O O O O O O O O O O O O O Hf O Hf O Hf O O O Hf O O O O Hf O O O O O Hf O Hf O Hf Hf Hf Hf Hf Hf Hf Hf O O O Hf Hf O O Hf O O O Hf O Hf In O O Ba O O In O Ba Ba Ba O In O In O O O", "tags": "101111010100111100110011010010011000100010010101010101110000000101001001112111112221212111222121222222121211122211112212112111112122122222221112111111111111111111", "positions_angstrom": [[1.024, 1.827, 9.765], [8.316, 8.392, 5.256], [8.137, 2.345, 14.36], [3.376, -0.081, 14.061], [4.64, 3.898, 16.03], [8.885, 5.528, 14.097], [6.318, 6.711, 5.078], [5.746, 1.861, 11.273], [1.421, 1.264, 5.332], [7.129, 2.708, 11.426], [6.534, 1.057, 5.757], [5.37, 5.598, 5.77], [6.059, 8.459, 9.686], [4.196, 5.085, 9.424], [7.536, 7.558, 10.267], [0.151, 2.684, 12.056], [9.181, 1.003, 5.398], [1.27, 0.757, 8.629], [1.394, 9.725, 9.203], [2.087, 8.08, 11.087], [0.269, 9.429, 5.533], [5.67, 9.144, 5.565], [0.76, 5.848, 12.932], [2.017, 3.983, 10.629], [2.613, 5.385, 7.373], [2.028, 9.052, 16.054], [7.86, 4.992, 7.934], [8.038, 2.604, 7.115], [3.213, 9.062, 14.887], [3.978, 0.631, 5.533], [2.709, 4.539, 5.989], [8.6, 6.255, 9.76], [3.636, 4.255, 10.689], [3.137, 3.019, 6.286], [5.168, 0.045, 7.83], [8.206, 8.943, 8.157], [3.823, 9.738, 9.951], [0.126, 0.5, 5.915], [1.202, 4.577, 5.396], [2.591, 0.856, 7.702], [4.902, 4.749, 17.43], [9.595, 8.329, 7.578], [6.825, 8.054, 5.839], [3.13, 7.584, 14.172], [2.78, 1.459, 6.201], [5.263, 1.4, 12.762], [8.992, 4.563, 5.594], [10.098, 6.57, 13.728], [10.44, 6.802, 5.604], [5.947, 0.639, 10.245], [10.389, 5.257, 6.077], [2.586, 8.716, 9.714], [3.793, 6.082, 8.213], [7.066, 7.153, 11.701], [9.842, 3.889, 9.859], [8.821, 9.354, 13.633], [3.939, 5.173, 5.101], [8.042, 10.459, 7.591], [7.034, 8.044, 7.468], [0.086, 0.824, 7.528], [4.993, 6.322, 7.17], [9.786, 8.22, 5.963], [7.77, 4.099, 6.584], [8.436, 8.83, 9.746], [9.235, 4.966, 8.804], [5.32, 9.89, 9.372], [6.305, 4.276, 5.926], [5.329, 0.082, 6.207], [0.606, 3.154, 10.573], [7.97, 1.132, 6.48], [10.423, 5.112, 7.712], [3.158, 7.498, 8.74], [6.802, 6.74, 15.598], [9.679, 3.368, 19.798], [5.793, 6.731, 23.549], [3.088, 3.412, 16.032], [4.692, 3.237, 19.938], [0.22, 8.829, 17.862], [4.672, 10.128, 19.964], [4.804, 8.897, 15.405], [8.556, 1.48, 21.787], [1.836, 8.476, 23.175], [4.422, -0.272, 22.076], [4.8, 4.885, 14.762], [9.669, 3.23, 22.076], [3.442, 5.523, 18.634], [5.834, 4.974, 21.593], [2.033, 4.008, 18.72], [7.987, 4.133, 16.755], [7.154, 9.49, 18.469], [8.235, 6.726, 23.601], [2.983, -0.273, 23.6], [3.307, 4.978, 21.788], [3.759, 1.313, 18.11], [0.542, 6.729, 23.547], [9.126, 1.108, 17.09], [5.793, 3.227, 23.551], [0.585, 8.476, 21.59], [2.983, 3.227, 23.603], [1.835, 4.977, 23.175], [8.234, -0.273, 23.6], [7.088, 8.476, 23.177], [9.772, 9.906, 14.871], [1.836, 1.475, 23.176], [1.745, 6.626, 18.998], [0.584, 4.978, 21.589], [9.462, -0.32, 19.918], [8.841, 8.342, 19.033], [4.452, 6.708, 19.909], [3.306, 1.479, 21.787], [8.558, 8.477, 21.786], [8.555, 4.978, 21.785], [0.254, -0.033, 16.428], [10.262, 5.625, 17.513], [10.526, 6.895, 15.308], [9.752, 6.704, 19.961], [8.234, 3.229, 23.603], [5.834, 1.469, 21.593], [6.809, 8.768, 16.456], [0.583, 1.468, 21.591], [7.55, 2.183, 16.156], [7.225, 1.958, 18.777], [7.086, 1.476, 23.177], [5.717, 8.336, 19.431], [2.243, 2.311, 17.497], [0.346, 5.114, 19.37], [9.271, 1.486, 19.06], [1.103, 7.194, 16.964], [4.421, 3.229, 22.08], [5.345, 1.501, 19.359], [2.983, 6.727, 23.601], [5.834, 8.475, 21.593], [8.497, 7.737, 17.128], [9.672, -0.272, 22.074], [7.086, 4.977, 23.178], [3.306, 8.477, 21.786], [0.543, 3.229, 23.545], [4.421, 6.729, 22.076], [5.794, -0.272, 23.549], [0.542, -0.272, 23.547], [2.939, 6.393, 16.837], [8.577, 5.884, 16.064], [7.297, 7.212, 19.675], [9.672, 6.728, 22.074], [2.524, 6.68, 12.398], [7.328, 9.101, 14.288], [0.762, 1.187, 18.402], [7.026, 4.704, 19.301], [5.322, 7.813, 17.566], [6.63, 0.29, 16.071], [8.759, 1.921, 12.454], [4.501, 2.883, 10.84], [2.539, 2.291, 13.566], [6.61, 5.053, 12.773], [1.953, 9.688, 19.623], [8.727, -0.087, 12.444], [5.684, 0.046, 14.184], [3.839, 5.127, 12.039], [4.684, 6.725, 15.684], [9.539, 7.97, 13.144], [1.417, 1.416, 15.852], [5.603, 2.639, 15.945]]}, "run_times": ["melt and quench of 2 cells with the learned potential PET-MAD, 64 runs (162 atoms): 2,210 to 11,181 s each on 4 vCPUs (AMD EPYC, Intel Xeon).", "r²SCAN relaxation, 127 runs (162 atoms): 112 to 1,257 s each on 16 vCPUs (AMD EPYC, Intel Xeon).", "HSE06 single point, 4 runs (162 atoms): 539 to 985 s each on 16 vCPUs (AMD EPYC, Intel Xeon)."]}